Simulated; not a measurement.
{"formula": "Mn2Pd4Cu3", "space_group": "C2/m", "property": "Bader charges", "method": {"name": "r²SCAN, with Bader's analysis of the density", "program": "our DFT code", "known_error": "In our tests on over 100 crystals, our DFT code's and VASP's mean charges of an element differed by 0.01 e in the median, and by about 0.3 e at most, in perchlorates, where our DFT code's match a calculation with all the electrons."}, "notes": ["A Bader charge is not an oxidation state: in a salt it's usually smaller, and in an alloy it also counts how the atoms share the space.", "Our own script averages the atoms' charges, and gives any maximum of the density on a bond between two like atoms of a non-metal or metalloid to those atoms.", "Electrons between the atoms, as in an electride, count as an atom's unless the density has a maximum there.", "The remaining notes are on the crystal's structure and ground state.", "r²SCAN can give a metal moments that are too large, or that the real one lacks, and can choose the wrong order."], "values": {"mean_charges_e": {"Mn": 0.89, "Pd": -0.49, "Cu": 0.06}, "mean_basin_volumes_Å3": {"Mn": 10.8, "Pd": 16.5, "Cu": 12.0}}, "structure": {"cell": {"a": 8.292, "b": 3.879, "c": 8.019, "beta": 106.29}, "sites": [["Mn", "4i", 0.3257, 0, 0.7758], ["Pd", "4i", 0.0137, 0, 0.3374], ["Pd", "4i", 0.3372, 0, 0.1133], ["Cu", "2a", 0, 0, 0], ["Cu", "4i", 0.3396, 0, 0.449]], "relaxed_in": "r²SCAN", "starting_structure": "a calculated one from the Alexandria database"}, "ground_state": {"method": "r²SCAN", "program": "our DFT code", "energy_above_hull_meV_per_atom": 29, "magnetic_order": "antiferromagnetic"}, "run_times": {"this_property": ["Our DFT code, r²SCAN single point with Bader charges (18 atoms, 405 k-points, spin-polarised): 90 s on 16 vCPUs (AMD EPYC)."]}}